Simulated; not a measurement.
{"formula": "TlMnPaO6", "space_group": "P312", "property": "refractive index and optical absorption", "method": {"name": "r²SCAN by independent particles, moved to HSE06's gap, without excitons, local fields, phonons or spin–orbit coupling", "program": "dft", "known_error": "We have no test on magnets, and in our tests on 54 other crystals with direct gaps over 1.2 eV, it missed the refractive index measured below the gap by 3% on average."}, "notes": ["Spin–orbit coupling, which is left out, narrows the band gap by an estimated 0.15 eV, and may move the onsets by as much.", "The onsets share the error of HSE06's gap. In our tests on 44 magnetic insulators of 3d metals, HSE06 missed the measured gap, mostly an edge of absorption, by 0.7 eV on average, and was usually too wide.", "The remaining notes are on the crystal's structure and ground state.", "Few compounds of Pa have been made, so a missing competing phase is likelier than usual.", "With spin–orbit coupling a gap in r²SCAN is usually too narrow, so it needn't be nearer the real one than the gap without.", "r²SCAN can choose the wrong magnetic order, or give one to a crystal that really has none."], "caution": "Some of these results are doubtful; see the notes after them.", "structure": {"cell": {"a": 5.275, "c": 4.743}, "sites": [["Tl", "1a", 0, 0, 0], ["Mn", "1c", "1/3", "2/3", 0], ["Pa", "1f", "2/3", "1/3", 0.5], ["O", "6l", 0.0284, 0.3799, 0.2336]], "relaxed_in": "r²SCAN", "starting_structure": "a calculated one from the Alexandria database"}, "values": {"refractive_index_at_long_wavelengths": 2.38, "electronic_permittivity": 5.64, "refractive_index_at_589_nm": 2.5, "refractive_index_at_589_nm_by_polarisation": {"across c": 2.51, "along c": 2.47}, "birefringence_at_long_wavelengths": 0.04, "birefringence_at_589_nm": 0.04, "abbe_number": 15, "onset_of_direct_absorption_at_1_per_μm_eV": 3.53, "onset_above_band_gap_eV": 0.2, "onset_of_direct_absorption_at_10_per_μm_eV": 3.69, "direct_absorption_at_589_nm_per_μm": 0, "efficiency_of_an_ideal_solar_cell_0.5_μm_thick_by_direct_absorption_percent": 1.2}, "ground_state": {"method": "r²SCAN", "program": "dft", "energy_above_hull_meV_per_atom": 116, "magnetic_order": "antiferromagnetic"}, "notes_on_the_results": {"notes": ["Every transition is moved up by 1.11 eV, which makes the least direct gap 3.46 eV, as in HSE06. The band gap in HSE06 is 3.33 eV, and without phonons nothing is absorbed between the two.", "The transition across r²SCAN's least direct gap is weak: its Kane energy 2|p|²/m is 0.07 eV, as a mean over polarisations (0.09 across c and 0.04 along c). The first transition at that point whose mean Kane energy is 1 eV or more lies 1.66 eV higher.", "The polarisations' onsets lie close together: their spread, from where one reaches 1 per μm to where all do, is 0.08 eV.", "In a magnet one shift for all transitions is crude, and those within an ion's own shell, which colour many such crystals, are missing. If p, d or f levels of Tl and Pa form a band edge, spin–orbit coupling mixes them, which can brighten a weak or forbidden transition, though not one that parity forbids. r²SCAN misplaces the f levels of Pa, so the transitions from or to them are unreliable.", "The order of its spins splits polarisations that the given structure makes alike, so the spread of the onsets is unsure, and the birefringence may owe something to that order.", "The remaining notes are on the crystal's structure and ground state.", "Without a U, the gap in r²SCAN of a compound with moments on an open d shell can be several times too narrow."]}, "run_times": {"this_property": ["HSE06 single point with band energies (18 atoms, 36 k-points, bands at 10 k-points, spin-polarised): 4.6 min on 16 vCPUs (Intel Xeon).", "r²SCAN single point with independent-particle optics, 2 runs (18 atoms, 192 k-points, spin-polarised): 69 s (1 k-point for the optics, 60 empty bands) and 36 min (85 empty bands, k·p interpolation between the k-points) on 16 vCPUs (Intel Xeon).", "Together these used 11 vCPU-hours."]}}